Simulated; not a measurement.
{"formula": "YAuIn2", "space_group": "P4/mmm", "property": "relaxed structure and formation energy", "method": {"name": "r²SCAN", "program": "dft", "known_error": "On alloys and other crystals with few anions or none in our tests, it missed measured formation enthalpies by 0.05 eV per atom and volumes by 1.5% on average. Its competing phases and elements may have used any of our builds. Put on one zero, their energies agreed within 0.13 meV per atom in nine of ten, but about one magnetic run in fifty ended in another state."}, "notes": ["A learned potential took the relaxation's first steps, and DFT finished it. No distortion of lower symmetry was looked for, except any that an order of spins or orbitals brings, so the crystal may be unstable against one.", "The values with spin–orbit coupling rest on a further run, with no atom moved. All the others leave it out.", "The hull is built from a list of measured and predicted phases of these elements, in the same method. Most of those were relaxed by a learned potential and then loosely by DFT, which in a few left the potential's cell as it was.", "In our tests the cohesive energies of 22 transition metals missed by 0.4 eV per atom on average, and a compound carries its elements' errors in proportion.", "The states at the Fermi level are averaged over about 0.1 eV.", "The formation energy is relative to hcp Y (ferromagnetic in r²SCAN, unlike the real metal; the moments lower that metal by about 40 meV per Y atom), fcc Au and tetragonal In."], "structure": {"cell": {"a": 4.463, "c": 4.558}, "sites": [["Y", "1a", 0, 0, 0], ["Au", "1c", 0.5, 0.5, 0], ["In", "2e", 0, 0.5, 0.5]], "relaxed_in": "r²SCAN", "before_relaxation": {"source": "a calculated one from the Alexandria database", "space_group": "P4/mmm", "cell": {"a": 4.509, "c": 4.546}, "sites": [["Y", "1a", 0, 0, 0], ["Au", "1c", 0.5, 0.5, 0], ["In", "2e", 0, 0.5, 0.5]]}}, "values": {"formation_energy_eV_per_atom": -0.582, "energy_above_hull_meV_per_atom": 96, "cohesive_energy_eV_per_atom": 3.67, "band_gap_eV": 0.0, "states_at_fermi_level_per_eV_per_atom": 0.43, "unenhanced_sommerfeld_coefficient_mJ_per_K2_per_mol_of_atoms": 1.02, "density_g_per_cm3": 9.43, "volume_Å3_per_atom": 22.69, "magnetic_order": "none", "formation_energy_with_spin_orbit_eV_per_atom": -0.587, "band_gap_with_spin_orbit_eV": 0.0, "states_at_fermi_level_with_spin_orbit_per_eV_per_atom": 0.44, "dimensions_of_bonding": 3, "is_polar": false, "nearest_neighbours_Å": {"In–In": 3.16, "Y–Au": 3.16}, "neighbours": {"Y": "4 Au at 3.16 Å and 8 In at 3.19 Å [cuboctahedron]", "Au": "4 Y at 3.16 Å and 8 In at 3.19 Å [cuboctahedron]", "In": "4 In at 3.16 Å, 4 Y at 3.19 Å and 4 Au at 3.19 Å [cuboctahedron]"}, "lowest_mixture_of_other_formulas": [{"formula": "YAuIn", "space_group": "P-62m", "share_of_atoms": 0.562, "formation_energy_eV_per_atom": -0.868, "structure_is_from": "the Materials Project"}, {"formula": "YIn3", "space_group": "Pm-3m", "share_of_atoms": 0.25, "formation_energy_eV_per_atom": -0.528, "structure_is_from": "the Materials Project"}, {"formula": "AuIn2", "space_group": "Fm-3m", "share_of_atoms": 0.188, "formation_energy_eV_per_atom": -0.312, "structure_is_from": "the Materials Project"}], "energy_above_that_mixture_meV_per_atom": 96}, "notes_on_the_results": {"notes": ["Another structure of this formula, one from Alexandria in space group I4/mmm, lies 62 meV per atom below the crystal. That structure has a formation energy of −0.644 eV per atom and 23.0 Å³ per atom, and is listed with 8 atoms in its primitive cell. On its own mesh of k-points, that structure's gap is zero in r²SCAN.", "No lower state came from starting with parallel or opposed spins."]}, "run_times": {"relaxation_and_ground_state": ["The learned potential PET-MAD, first guess at the structure, which DFT may not use (4 atoms): 10 s on 4 vCPUs (AMD EPYC).", "r²SCAN single point, 13 runs: from 7 s (4 atoms, 400 k-points, light settings) to 29 s (8 atoms, 192 k-points, spin-polarised, light settings) on 4 vCPUs (Intel Xeon), summing to 3.4 min.", "r²SCAN relaxation (4 atoms, 392 k-points, 4 steps): 17 s on 4 vCPUs (Intel Xeon).", "r²SCAN relaxation (4 atoms, 2,304 k-points, 4 steps): 14 s on 16 vCPUs (Intel Xeon).", "r²SCAN single point with band energies (4 atoms, 490 k-points, bands at 224 k-points): 17 s on 4 vCPUs (Intel Xeon).", "r²SCAN single point with density of states (4 atoms, 1,458 k-points): 24 s on 4 vCPUs (Intel Xeon).", "r²SCAN+SOC single point with density of states (4 atoms, 1,458 k-points): 7 s on 16 vCPUs (AMD EPYC).", "Together these used 24 vCPU-minutes."]}}